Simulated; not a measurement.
{"formula": "SrAgSeF", "space_group": "P4/nmm", "property": "infrared spectrum", "method": {"name": "r²SCAN, from the harmonic vibrations at Γ and the Born charges", "program": "dft", "known_error": "In our tests of r²SCAN on 200 measured infrared and Raman lines of 41 crystals, half of the frequencies were within 1.6% and nine in ten within 7%, soft ones worst, but no intensity was compared with a measurement."}, "notes": ["By symmetry, the optical modes are 2A1g + 2B1g + 4Eg, seen in Raman spectra alone; and 3A2u + 3Eu, seen in infrared spectra alone.", "Only a few kinds of bond are examined in naming a mode's motion, so it may also stretch others.", "The lines are at their harmonic, transverse frequencies. Stability away from Γ wasn't calculated. Intensities are areas, averaged over directions and for a mole of the formula as it's written. A relative one has the largest as 100, and is null where symmetry forbids the line. Brackets give the direction of the field that is absorbed. Only the main shares of the kinetic energy are given.", "The remaining notes are on the crystal's structure and ground state.", "r²SCAN puts Cu's and Ag's filled d levels too high, so such a compound's gap is typically 0.6 to 1.1 eV too narrow, and can close."], "caution": "Some of these results are doubtful; see the notes after them.", "structure": {"origin_choice": 2, "cell": {"a": 4.159, "c": 9.329}, "sites": [["Ag", "2a", 0.75, 0.25, 0], ["Sr", "2c", 0.25, 0.25, 0.3523], ["Se", "2c", 0.25, 0.25, 0.8025], ["F", "2b", 0.75, 0.25, 0.5]], "relaxed_in": "r²SCAN", "starting_structure": "a calculated one, made by putting other elements into a structure from the Materials Project or the Crystallography Open Database and relaxing it with the learned potential PET-OMat"}, "values": {"infrared_active_lines": 6, "strongest_line_cm-1": 224, "its_intensity_km_per_mol": 311, "total_intensity_km_per_mol": 957, "highest_polar_longitudinal_frequency_cm-1": 365, "lines": [{"frequency_cm-1": 43, "symmetry": "Eu (⊥ c)", "relative_intensity": 6, "raman_active": false, "kinetic_energy": "Ag 62%, Sr 25%"}, {"frequency_cm-1": 66, "symmetry": "B1g", "relative_intensity": null, "raman_active": true, "kinetic_energy": "Ag 100%"}, {"frequency_cm-1": 79, "symmetry": "Eg", "relative_intensity": null, "raman_active": true, "kinetic_energy": "Se 44%, Ag 43%"}, {"frequency_cm-1": 88, "symmetry": "A2u (∥ c)", "relative_intensity": 7, "raman_active": false, "kinetic_energy": "Sr 57%, Ag 30%"}, {"frequency_cm-1": 102, "symmetry": "Eu (⊥ c)", "relative_intensity": 65, "raman_active": false, "kinetic_energy": "Se 66%, Sr 28%"}, {"frequency_cm-1": 111, "symmetry": "Eg", "relative_intensity": null, "raman_active": true, "kinetic_energy": "Sr 57%, Ag 38%"}, {"frequency_cm-1": 135, "symmetry": "Eg", "relative_intensity": null, "raman_active": true, "kinetic_energy": "Se 53%, Sr 27%, Ag 19%"}, {"frequency_cm-1": 136, "symmetry": "A2u (∥ c)", "relative_intensity": 38, "raman_active": false, "kinetic_energy": "Se 59%, Ag 32%"}, {"frequency_cm-1": 144, "symmetry": "A1g", "relative_intensity": null, "raman_active": true, "kinetic_energy": "Se 54%, Sr 46%"}, {"frequency_cm-1": 178, "symmetry": "A1g", "relative_intensity": null, "raman_active": true, "kinetic_energy": "Sr 54%, Se 46%"}, {"frequency_cm-1": 224, "symmetry": "Eu (⊥ c)", "relative_intensity": 100, "raman_active": false, "kinetic_energy": "F 83%, Sr 17%", "motion": "stretches Sr–F"}, {"frequency_cm-1": 228, "symmetry": "B1g", "relative_intensity": null, "raman_active": true, "kinetic_energy": "F 100%", "motion": "stretches Sr–F"}, {"frequency_cm-1": 285, "symmetry": "Eg", "relative_intensity": null, "raman_active": true, "kinetic_energy": "F 98%", "motion": "stretches Sr–F"}, {"frequency_cm-1": 288, "symmetry": "A2u (∥ c)", "relative_intensity": 92, "raman_active": false, "kinetic_energy": "F 83%", "motion": "stretches Sr–F"}]}, "ground_state": {"method": "r²SCAN", "program": "dft", "energy_above_hull_meV_per_atom": 0, "magnetic_order": "none"}, "notes_on_the_results": {"notes": ["The second strongest line, at 288 cm⁻¹, is 92% as strong as the strongest, so a small error could make them change places.", "The Born charges, as means over directions and each element's atoms, are 1.00 for Ag, 2.85 for Sr, −2.14 for Se and −1.70 for F. A line's dipole needn't follow from the mean Born charges, since their principal values run from 0.63 to 1.18 for Ag, from −2.46 to −1.52 for Se and from −2.33 to −1.39 for F."]}, "run_times": {"this_property": ["r²SCAN DFPT Γ-point phonons, permittivity and Born charges with their ground state (8 atoms, 100 k-points, further k-points of its own for the field's response): 34 s on 16 vCPUs (AMD EPYC)."]}}